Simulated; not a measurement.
{"formula": "NaBiCd2Cl8", "space_group": "P2/m", "property": "electric field gradients and quadrupole couplings", "method": {"name": "r²SCAN+rVV10", "program": "dft", "known_error": "In our tests on 74 crystals, 83 quadrupole couplings of various elements lay typically 10% from the measured ones, and within 25% four times in five, though small ones can be far off."}, "notes": ["The gradients are for atoms at rest. Vzz is the tensor's principal value of largest size. A coupling is the size of eQVzz/h, for the isotope's tabulated quadrupole moment Q (Stone, IAEA, INDC(NDS)-0833, 2021, and for Bi arXiv:2503.19488). A site's number counts its element's sites in the structure's order. The gradients are calculated with harder PAW data than usual, which can change the gradients at elements other than Bi by about a tenth.", "Spin–orbit coupling is left out, which can move the gradients at and beside Bi. In our tests it moved some heavy elements' by next to nothing, and Bi's in Bi₂Se₃ by over half.", "The remaining notes are on the crystal's structure and ground state.", "Without spin–orbit coupling, the gap in r²SCAN+rVV10 of a compound of Pb, Bi or Po can be far wider than the real one, as it is in PbTe and Bi₂Te₃.", "With spin–orbit coupling a gap in r²SCAN+rVV10 is usually too narrow, so it needn't be nearer the real one than the gap without."], "values": {"sites": {"Na": {"Vzz_1e21_V_per_m2": -0.145, "asymmetry": 0.06, "isotope": "23Na", "quadrupole_coupling_size_MHz": 0.366, "highest_NQR_line_MHz": 0.183}, "Bi": {"Vzz_1e21_V_per_m2": 14.7, "asymmetry": 0.18, "Vzz_axis": "towards a neighbouring Cl", "isotope": "209Bi", "quadrupole_coupling_size_MHz": 150, "highest_NQR_line_MHz": 24.9}, "Cd": {"Vzz_1e21_V_per_m2": -1.94, "asymmetry": 0.25}, "Cl1": {"Vzz_1e21_V_per_m2": -10.1, "asymmetry": 0.46, "isotope": "35Cl", "quadrupole_coupling_size_MHz": 19.9, "highest_NQR_line_MHz": 10.3}, "Cl2": {"Vzz_1e21_V_per_m2": -11.0, "asymmetry": 0.68, "isotope": "35Cl", "quadrupole_coupling_size_MHz": 21.8, "highest_NQR_line_MHz": 11.7}, "Cl3": {"Vzz_1e21_V_per_m2": 11.6, "asymmetry": 0.57, "isotope": "35Cl", "quadrupole_coupling_size_MHz": 22.9, "highest_NQR_line_MHz": 12.1}}}, "structure": {"cell": {"a": 6.056, "b": 7.97, "c": 6.414, "beta": 90.01}, "sites": [["Na", "1a", 0, 0, 0], ["Bi", "1b", 0, 0.5, 0], ["Cd", "2l", 0.5, 0.2374, 0.5], ["Cl", "2m", 0.263, 0, 0.3451], ["Cl", "2n", 0.2647, 0.5, 0.3506], ["Cl", "4o", 0.2512, 0.2534, 0.8366]], "relaxed_in": "r²SCAN+rVV10", "starting_structure": "a calculated one from the Alexandria database"}, "ground_state": {"method": "r²SCAN+rVV10", "program": "dft", "energy_above_hull_meV_per_atom": 22, "magnetic_order": "none"}, "notes_on_the_results": {"notes": ["By Löwdin's projections, Bi's p orbital along the axis of Vzz holds 0.58 electrons, and the two across it 0.60 each on average. These counts move charge from anions to cations, so they compare only between sites with like neighbours, and to about 0.03 electron. In our tests an imbalance of under 0.2 electron followed the gradient poorly."]}, "run_times": {"this_property": ["r²SCAN+rVV10 single point with electric field gradients (12 atoms, 120 k-points, 800 eV cutoff): 44 s on 16 vCPUs (Intel Xeon).", "r²SCAN+rVV10 single point (12 atoms, 120 k-points): 15 s on 16 vCPUs (Intel Xeon).", "Together these used 16 vCPU-minutes."]}}